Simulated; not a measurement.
{"formula": "RbGeP", "space_group": "Cm", "property": "band gap", "method": {"name": "HSE06, without phonons or spin–orbit coupling, but for the values that name the coupling", "program": "dft", "known_error": "In our tests on 150 semiconductors to which it gave 1 to 4 eV, HSE06 missed the measured gap by 0.3 eV on average, and was up to about 1 eV too narrow in ionic ones."}, "notes": ["HSE06's band edges were sought on its k-mesh, at points where the ground state's bands lie at or near their edges, and where its own levels pointed to a narrower gap. So a place that symmetry doesn't fix is usually taken from those bands, and is only rough.", "Coordinates of k are in the reciprocal axes of the conventional cell."], "values": {"band_gap_eV": 2.64, "gap_type": "indirect", "valence_top_at": "near k = (0.26, 0, 0.25)", "conduction_bottom_at": "zone-boundary point k = (0.5, 0.5, 0)", "least_direct_gap_eV": 2.7, "least_direct_gap_at": "zone-boundary point k = (0.5, 0.5, 0)", "band_gap_with_spin_orbit_eV": 2.64}, "structure": {"cell": {"a": 11.743, "b": 6.821, "c": 7.084, "beta": 127.39}, "sites": [["Rb", "2a", 0, 0, 0], ["Rb", "2a", 0.4817, 0, 0.4253], ["Ge", "2a", 0.5291, 0, -0.0353], ["Ge", "2a", 0.784, 0, 0.3562], ["P", "4b", 0.2235, 0.3382, 0.0059]], "relaxed_in": "r²SCAN+rVV10", "starting_structure": "a calculated one from the Alexandria database"}, "ground_state": {"method": "r²SCAN+rVV10", "program": "dft", "energy_above_hull_meV_per_atom": 112, "band_gap_eV": 2.2, "magnetic_order": "none"}, "notes_on_the_results": {"notes": ["Spin–orbit coupling doesn't change the gap in r²SCAN on this structure, and so is taken not to change HSE06's."]}, "run_times": {"this_property": ["HSE06 single point with band energies (6 atoms, 48 k-points, bands at 4 k-points): 15 s on 16 vCPUs (Intel Xeon).", "r²SCAN single point, 2 runs (6 atoms): 7 s (48 k-points) and 14 s (192 k-points) on 4 vCPUs (Intel Xeon).", "r²SCAN single point with band energies, 3 runs (6 atoms, 48 k-points): from 10 s (bands at 15 k-points) to 24 s (bands at 30 k-points) on 4 vCPUs (Intel Xeon), summing to 50 s.", "r²SCAN+SOC single point with band energies (6 atoms, 48 k-points, with a search for the band edges over many further k-points): 31 s on 16 vCPUs (Intel Xeon).", "Together these used 17 vCPU-minutes.", "Of these, the runs added for a study of the band edges with spin–orbit coupling (methods run: r²SCAN, r²SCAN+SOC) used 13 vCPU-minutes.", "A calculation may also rest on runs that weren't added for it."]}}